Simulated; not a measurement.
{"material": "Ag(111) on ZrO₂(210) (polar orthorhombic hafnia structure)", "family": "metal films on oxides and halides", "design": {"metal": "Ag(111)", "substrate": "o-ZrO2(210)"}, "interface": "Ag(111) on ZrO₂(210) (polar orthorhombic hafnia structure)", "metal_structure": "fcc", "model": "A clean film on a clean face, at 0 K. It is strained to a common cell with at least six of its atoms to a layer, and never to a smaller one or a multiple of that, even where the two lattices match, so it usually meets the face at many different sites. The work of adhesion is the work to part them, or twice the metal's surface energy if that is less. The contact angle follows from it by the Young–Dupré equation.", "method": "r²SCAN+rVV10 with PAW at 450 eV, in the DFT code. The learned potential PET-MAD searched for the face's reconstruction and the film's placing, and DFT relaxed the lowest that it found, with the ceramic's lower half held and the film's outer layers rigid. There is no dipole correction. Each material's crystal and surface energy, and an insulator's band edges, were calculated once beforehand, and aren't among this design's timed runs.", "check_against_measurements": {"summary": "The work of adhesion was compared with published wetting, mostly read at second hand (Harding 1970, Ogino 1973, Li 1992, Gladkikh 2015, and others). Nearly all is of liquid drops, whose works were divided by 0.78, the median ratio of the liquids' measured tensions to the calculated surface energies. On 46 pairs, changes were 0.73 J/m² off, against 0.84 for predicting none, but changes of substrate alone were no better than predicting none, and Fe, Co and Ni on silica came out about 1 J/m² too low. So the least change is supported only for a change of metal. A single contact angle, fitted to all pairs, does better, at 0.60. Pairs that reacted in the laboratory were left out, though some are allowed here, such as Ti on MgO. The angle was not scored, and the height and the barrier are unchecked. Three pairs that were found later, on Y₂O₃ and BaTiO₃, were missed by 0.4 to 0.6 J/m², and leave those figures nearly as they are. Only 16 of the listed crystals were compared, so the rest are unchecked, as are films of Sb, Bi and compounds.", "properties": {"work of adhesion": {"bar": "missed, with an error in a change of 0.73 J/m² where at most 0.45 was allowed, and 73% of signs right where 80% were needed", "least_change_taken_as_resolved": "0.8 J/m²"}}, "failed": {"a work of adhesion's change between two substrates": "an error in a change of 0.68 J/m², against a bar of 0.45 and 0.60 for predicting no change"}}, "work_of_adhesion_J_per_m2": 0.83, "work_to_part_J_per_m2": 0.83, "work_to_part_before_sides_relax_J_per_m2": 0.93, "work_to_part_by_PET_MAD_J_per_m2": 0.56, "given_back_as_sides_relax_J_per_m2": {"film": 0.02, "ceramic": 0.08}, "contact_angle_degrees": 109, "metal_surface_energy_J_per_m2": 1.24, "ceramic_surface_energy_mean_of_both_faces_J_per_m2": 1.75, "first_layer_above_highest_ceramic_atom_angstrom": 2.12, "first_layer_to_nearest_ceramic_atom": {"Ag–O": {"least_angstrom": 2.34, "mean_angstrom": 2.93, "film_atoms": 8, "film_atoms_near_the_least": 2, "near_means_within_angstrom": 0.35}, "Ag–Zr": {"least_angstrom": 3.07, "mean_angstrom": 3.4, "film_atoms": 8, "film_atoms_near_the_least": 4, "near_means_within_angstrom": 0.35}}, "in_the_top_angstrom_of_a_cell_of_the_bare_face": "4 O and 2 Zr", "area_angstrom2": 58.0, "film_principal_strains": [0.0186, -0.0099], "angle_as_laid_between_film_shortest_in_plane_bond_and_face_shortest_repeat_degrees": 29.3, "k_mesh": [5, 2, 1], "electron_barrier_with_HSE06_edges_eV": 2.15, "ceramic_HSE06_gap_on_its_mesh_eV": 5.52, "barrier_range_over_the_middle_atoms_eV": 0.7, "barrier_definition": "The bulk's HSE06 conduction edge, lined up on the electrostatic potential at the slab's middle atoms, less the slab's r²SCAN+rVV10 Fermi level. The range is the span of those atoms' line-ups. That span is between single sites of a thin, relaxed slab, and isn't the mean's error. In 173 test designs the innermost atoms alone moved the mean by at most about 0.25 eV.", "bulk_HSE06_and_r2SCAN_edges_seconds_on_16_CPUs": 137, "crystals": ["ZrO₂ is indexed in Pca21, with a = 5.271 Å, b = 5.061 Å, c = 5.084 Å, as DFT relaxed it. It started from the Materials Project's entry mp-556605, which PET-MAD relaxed first."], "structure_relaxed_by_PET_MAD": {"cell_angstrom": [[0.0, 5.084, 0.0], [-11.413, 0.0, 0.0], [0.0, 0.0, 29.09]], "elements": ["O", "Zr", "Zr", "O", "O", "O", "O", "O", "O", "Zr", "Zr", "O", "O", "Zr", "Zr", "O", "O", "O", "O", "O", "O", "Zr", "Zr", "O", "O", "Zr", "Zr", "O", "O", "O", "O", "O", "O", "Zr", "Zr", "O", "O", "Zr", "Zr", "O", "O", "O", "O", "O", "O", "Zr", "Zr", "O", "Ag", "Ag", "Ag", "Ag", "Ag", "Ag", "Ag", "Ag", "Ag", "Ag", "Ag", "Ag", "Ag", "Ag", "Ag", "Ag", "Ag", "Ag", "Ag", "Ag", "Ag", "Ag", "Ag", "Ag", "Ag", "Ag", "Ag", "Ag", "Ag", "Ag", "Ag", "Ag"], "positions_angstrom": [[-1.14, 0.905, 5.537], [-11.19, 2.089, 6.309], [-5.427, 0.148, 6.143], [-6.975, 1.186, 5.5], [-3.834, 1.357, 6.306], [-3.708, 3.948, 6.546], [-9.582, 0.937, 6.485], [-9.53, 3.463, 6.622], [-6.193, 3.498, 6.89], [-7.883, 2.297, 6.917], [-2.206, 0.11, 7.046], [-0.918, 3.475, 7.254], [-5.745, 0.954, 7.963], [-4.341, 2.63, 7.973], [-9.827, 4.919, 8.22], [-0.275, 0.998, 8.043], [-8.247, 1.211, 8.626], [-8.144, 3.771, 8.846], [-2.832, 1.285, 8.72], [-2.765, 3.809, 9.026], [-10.61, 3.28, 9.332], [-1.084, 2.549, 9.271], [-6.64, 0.007, 9.559], [-5.507, 3.253, 9.575], [-10.092, 0.75, 10.318], [-8.91, 2.491, 10.346], [-3.004, 0.051, 10.598], [-4.901, 0.762, 10.583], [-1.358, 1.293, 10.902], [-1.27, 3.845, 11.183], [-7.383, 1.206, 11.084], [-7.28, 3.736, 11.295], [-3.813, 3.555, 11.877], [-5.652, 2.426, 11.666], [-11.162, 0.05, 11.935], [-9.8, 3.464, 11.961], [-3.174, 0.93, 12.682], [-1.913, 2.642, 12.81], [-7.607, 4.878, 12.95], [-9.332, 0.926, 13.02], [-5.973, 0.973, 13.259], [-5.925, 3.536, 13.43], [-0.404, 1.387, 13.327], [-0.304, 3.868, 13.636], [-8.5, 3.7, 14.396], [-10.127, 2.622, 13.829], [-4.348, 4.719, 13.684], [-2.953, 3.401, 14.383], [-0.827, 8.936, 16.347], [0.555, 6.401, 16.558], [-3.713, 8.924, 16.576], [-2.305, 6.363, 16.467], [-6.538, 8.916, 16.4], [-5.151, 6.342, 16.469], [-9.414, 8.951, 16.593], [-8.004, 6.387, 16.516], [-0.894, 5.462, 18.837], [0.542, 8.054, 18.873], [-3.728, 5.487, 18.875], [-2.284, 8.016, 18.853], [-6.586, 5.47, 18.849], [-5.16, 8.021, 18.851], [-9.435, 5.498, 18.903], [-7.989, 8.029, 18.879], [-0.888, 7.137, 21.237], [0.538, 4.594, 21.237], [-3.741, 7.137, 21.237], [-2.315, 4.594, 21.237], [-6.594, 7.137, 21.237], [-5.168, 4.594, 21.237], [-9.448, 7.137, 21.237], [-8.021, 4.594, 21.237], [-0.888, 8.831, 23.59], [0.539, 6.289, 23.59], [-3.741, 8.831, 23.59], [-2.315, 6.289, 23.59], [-6.594, 8.831, 23.59], [-5.168, 6.289, 23.59], [-9.448, 8.831, 23.59], [-8.021, 6.289, 23.59]]}, "structure_relaxed_by_DFT": {"cell_angstrom": [[0.0, 5.084, 0.0], [-11.413, 0.0, 0.0], [0.0, 0.0, 29.09]], "elements": ["O", "Zr", "Zr", "O", "O", "O", "O", "O", "O", "Zr", "Zr", "O", "O", "Zr", "Zr", "O", "O", "O", "O", "O", "O", "Zr", "Zr", "O", "O", "Zr", "Zr", "O", "O", "O", "O", "O", "O", "Zr", "Zr", "O", "O", "Zr", "Zr", "O", "O", "O", "O", "O", "O", "Zr", "Zr", "O", "Ag", "Ag", "Ag", "Ag", "Ag", "Ag", "Ag", "Ag", "Ag", "Ag", "Ag", "Ag", "Ag", "Ag", "Ag", "Ag", "Ag", "Ag", "Ag", "Ag", "Ag", "Ag", "Ag", "Ag", "Ag", "Ag", "Ag", "Ag", "Ag", "Ag", "Ag", "Ag"], "positions_angstrom": [[-1.14, 0.905, 5.537], [-11.19, 2.089, 6.309], [-5.427, 0.148, 6.143], [-6.975, 1.186, 5.5], [-3.834, 1.357, 6.306], [-3.708, 3.948, 6.546], [-9.582, 0.937, 6.485], [-9.53, 3.463, 6.622], [-6.193, 3.498, 6.89], [-7.883, 2.297, 6.917], [-2.206, 0.11, 7.046], [-0.918, 3.475, 7.254], [-5.745, 0.954, 7.963], [-4.341, 2.63, 7.973], [-9.827, 4.919, 8.22], [-0.275, 0.998, 8.043], [-8.247, 1.211, 8.626], [-8.144, 3.771, 8.846], [-2.832, 1.285, 8.72], [-2.765, 3.809, 9.026], [-10.61, 3.28, 9.332], [-1.084, 2.549, 9.271], [-6.64, 0.007, 9.559], [-5.507, 3.253, 9.575], [-10.098, 0.75, 10.295], [-8.913, 2.487, 10.352], [-3.002, 0.055, 10.607], [-4.903, 0.762, 10.563], [-1.354, 1.299, 10.898], [-1.263, 3.852, 11.167], [-7.381, 1.213, 11.072], [-7.269, 3.744, 11.284], [-3.813, 3.563, 11.854], [-5.646, 2.426, 11.67], [-11.16, 0.059, 11.94], [-9.791, 3.476, 11.946], [-3.194, 0.944, 12.653], [-1.917, 2.646, 12.797], [-7.61, 4.875, 12.942], [-9.339, 0.941, 12.987], [-5.975, 0.977, 13.244], [-5.923, 3.541, 13.428], [-0.413, 1.388, 13.333], [-0.298, 3.877, 13.618], [-8.51, 3.712, 14.358], [-10.135, 2.626, 13.819], [-4.351, 4.724, 13.682], [-2.952, 3.406, 14.347], [-0.785, 8.919, 16.371], [0.591, 6.387, 16.528], [-3.662, 8.903, 16.538], [-2.265, 6.344, 16.478], [-6.496, 8.888, 16.406], [-5.114, 6.314, 16.434], [-9.365, 8.953, 16.552], [-7.964, 6.378, 16.51], [-0.856, 5.46, 18.8], [0.581, 8.05, 18.812], [-3.696, 5.485, 18.818], [-2.254, 8.015, 18.807], [-6.556, 5.469, 18.798], [-5.123, 8.004, 18.794], [-9.401, 5.494, 18.844], [-7.953, 8.032, 18.826], [-0.856, 7.152, 21.151], [0.571, 4.61, 21.151], [-3.709, 7.152, 21.151], [-2.282, 4.61, 21.151], [-6.562, 7.152, 21.151], [-5.136, 4.61, 21.151], [-9.416, 7.152, 21.151], [-7.989, 4.61, 21.151], [-0.856, 8.846, 23.504], [0.571, 6.304, 23.504], [-3.709, 8.846, 23.504], [-2.282, 6.304, 23.504], [-6.562, 8.846, 23.504], [-5.136, 6.304, 23.504], [-9.416, 8.846, 23.504], [-7.989, 6.304, 23.504]]}, "run_times": ["search of a film's placings with PET-MAD (80 atoms): 42 s on 16 vCPUs (Intel Xeon).", "r²SCAN+rVV10 relaxation of a slab, 5 runs (32 to 80 atoms): 42 to 131 s each on 16 vCPUs (AMD EPYC).", "r²SCAN+rVV10 levels of a slab (80 atoms): 38 s on 16 vCPUs (AMD EPYC)."]}